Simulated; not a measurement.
{"formula": "SrSe", "space_group": "Fm-3m", "property": "the elastic constants, and the bulk, shear and Young's moduli, in a hybrid", "method": {"name": "small strains in a hybrid, starting from the crystal as relaxed in HSEsol", "program": "dft", "run_in": "HSEsol", "as_run": ["The DFT code strained the relaxed crystal in HSEsol. Its stresses are corrected for a coarse k-mesh by runs of r²SCAN."], "in_general": "The crystal is strained slightly along each independent direction, in the hybrid that relaxed it and its own magnetic order. Each cell's atoms are relaxed on a coarse k-mesh, and r²SCAN's change of stress on a fine one corrects for that, except in a magnetic or correlated insulator, or where a strain nearly closes r²SCAN's gap. The moduli are Hill's means at 0 K. The DFT code relaxes the crystal and each strained cell's atoms, and gives the stresses. Our own scripts combine them and fit the constants."}, "notes": ["The DFT code strained the relaxed crystal in HSEsol. Its stresses are corrected for a coarse k-mesh by runs of r²SCAN."], "structure": {"cell": {"a": 6.204}, "sites": [["Sr", "4a", 0, 0, 0], ["Se", "4b", 0.5, 0.5, 0.5]], "relaxed_in": "HSEsol", "starting_structure": "a measured one from the Crystallography Open Database"}, "values": {"bulk_modulus_in_GPa": 47, "shear_modulus_in_GPa": 31, "Young's_modulus_in_GPa": 75}, "notes_on_the_results": {"notes": ["Elastic constants in GPa (atoms relaxed under strains of about 1%): C₁₁ = 109, C₁₂ = 15.6, C₄₄ = 22.9.", "A polycrystal, by Hill's mean: bulk modulus 46.9 GPa, shear modulus 30.6 GPa, Young's modulus 75.5 GPa, Poisson's ratio 0.23.", "Held at the hybrid's lattice and not its own, and with its atoms relaxed, r²SCAN gives a bulk modulus of 51.7 GPa and a shear modulus of 32.1 GPa."]}, "run_times": {"this_calculation": ["r²SCAN relaxation in a fixed cell for the elastic constants, 3 runs (2 atoms, 7×7×7 k-mesh, 1 step): 1 to 3 s each on 4 vCPUs (AMD EPYC), summing to 7 s.", "HSEsol relaxation in a fixed cell for the elastic constants, 2 runs (2 atoms, 5×5×5 k-mesh, 1 step): 5 to 6 s each on 16 vCPUs (AMD EPYC).", "r²SCAN single point for the elastic constants, 4 runs (2 atoms): from 2 s (5×5×5 k-mesh) to 2 s (7×7×7 k-mesh) on 4 vCPUs (AMD EPYC), summing to 8 s.", "Together these used 3.9 vCPU-minutes."]}}